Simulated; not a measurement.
{"formula": "ZnSiSb2", "space_group": "I-42d", "property": "point defect", "of": {"defect": "Tm on Zn's site"}, "method": {"name": "r²SCAN+rVV10 supercell at one k-point, searched from several starting structures in PBEsol, corrected for its size, and set against HSE06's band edges, with the 4f electrons of Tm held in the core, as many as Tm³⁺ has", "program": "VASP 6.6.1, with our DFT code for the band edges and the permittivity, and pydefect 0.10.1 for the correction", "known_error": "This sort of defect wasn't checked systematically, but donors' levels deeper than 0.1 eV were 0.4 eV from measured ones on average, and anion vacancies' 0.6 eV; any level at which the 4f shell of Tm gains or loses an electron is missing, and so is any charge that needs one; formation energies were 0.5 eV off for Schottky and Frenkel pairs, nearly all in halides, and a like calculation of neutral oxygen vacancies was 0.8 eV off."}, "notes": ["Charges from +1 to −3 were calculated, in a supercell of 48 atoms whose images lie 11.2 Å apart. There, at one mean-value k-point, away from Γ, VASP relaxed 20 defect structures with PBEsol, and then, with r²SCAN+rVV10, the best at each charge that the defect held. A relaxation stops, often at its first step in the second functional, once it is predicted to gain under 4 meV more in the first or 8 meV in the second, and that gain is counted. One that runs out of steps may have up to 50 meV left. The size correction (after Kumagai and Oba) uses a static permittivity of 14.8 to 15.1 by axis.", "The remaining notes are on the crystal's structure and ground state.", "Without spin–orbit coupling, a narrow gap in r²SCAN+rVV10 of a compound of Sb, Te, Hg or Tl can be too wide as well as too narrow.", "With spin–orbit coupling a gap in r²SCAN+rVV10 is usually too narrow, so it needn't be nearer the real one than the gap without."], "caution": "Some of these results are doubtful; see the notes after them.", "values": {"host_band_gap_eV": 1.18, "stable_charges": [1, 0, -1, -3], "transition_levels": [{"charges": "+1/0", "above_valence_band_eV": 0.68, "below_conduction_band_eV": 0.49}, {"charges": "0/-1", "above_valence_band_eV": 0.8, "below_conduction_band_eV": 0.38}, {"charges": "-1/-3", "above_valence_band_eV": null, "below_conduction_band_eV": null}], "formation_energy_with_fermi_level_at_valence_band_top_eV": {"+1": 2.15, "0": 2.84, "-1": 3.63, "-2": 5.06, "-3": 5.98}, "formation_energy_with_fermi_level_in_mid_gap_eV": 2.74, "growth_for_these_energies": {"favours_the_defect": "most", "chemical_potentials_from_elements_at_0_K_eV": {"Tm": -2.65, "Zn": -0.17}, "in_equilibrium_with": ["the phases into which the crystal would decompose, in its place", "elemental Sb", "solid ZnSb₂ (structure by analogy)", "solid TmSb from the Materials Project"]}, "unpaired_electrons_outside_4f_shells": {"+1": 0, "0": 1, "-1": 0, "-3": 0}, "capture_of_a_carrier": {"charge_before": 0, "captures": "hole", "zero_phonon_line_eV": 0.68, "relaxation_energy_eV": 0.18, "mean_phonon_energy_meV": null, "huang_rhys_factor": null, "classical_barrier_to_nonradiative_capture_eV": null, "emission_peak_if_radiative_eV": 0.51, "emission_width_at_300_K_eV": 0.23}}, "structure": {"cell": {"a": 6.038, "c": 11.898}, "sites": [["Zn", "4a", 0, 0, 0], ["Si", "4b", 0, 0, 0.5], ["Sb", "8d", 0.2541, 0.25, 0.125]], "relaxed_in": "r²SCAN+rVV10", "starting_structure": "a calculated one from the Alexandria database"}, "ground_state": {"method": "r²SCAN+rVV10", "program": "our DFT code", "energy_above_hull_meV_per_atom": 40, "magnetic_order": "none"}, "notes_on_the_results": {"notes": ["Aligned by the mean electrostatic potential, HSE06's valence-band top lies 0.19 eV below r²SCAN+rVV10's, and its conduction-band bottom 0.16 eV above r²SCAN+rVV10's, whose gap is 0.83 eV with the supercell's settings. These values leave out spin–orbit coupling, which narrows the ground state's gap by 0.19 eV. Unless it is said below, a deep level stays put while those edges move, so its depth changes by that edge's shift.", "At a charge of +1, it has 1 Zn at 2.86 Å, 2 Si at 2.88 Å and 6 Sb at 2.91 to 3.28 Å, where Zn had 4 Sb at 2.62 Å (of which 1 Sb is now 4.58 Å away), and lies 2.3 Å off the site. At a charge of 0, with one unpaired electron and 43% of the atoms' spin on one Tm, it has 2 Si at 2.71 to 2.87 Å, 1 Zn at 2.85 Å and 6 Sb at 2.93 to 3.22 Å, where Zn had 4 Sb at 2.62 Å (of which 1 Sb is now 4.63 Å away), and lies 2.4 Å off the site. At a charge of −1, it has 2 Si at 2.63 to 2.92 Å, 1 Zn at 2.88 Å and 5 Sb at 2.93 to 3.20 Å, where Zn had 4 Sb at 2.62 Å (of which 1 Sb is now 4.58 Å away), and lies 2.3 Å off the site, and one Sb atom has moved 0.8 Å off its site, and two Sb have formed a bond of 3.27 Å. At a charge of −3, it has 2 Si at 2.74 to 2.80 Å, 4 Sb at 2.99 to 3.08 Å and 1 Zn at 3.23 Å, where Zn had 4 Sb at 2.62 Å, and lies 0.9 Å off the site, and 2 Si atoms have moved 1.4 to 1.5 Å towards the defect's site, and two Sb have formed a bond of 3.19 Å.", "These energies put the crystal 40 meV per atom above its competing phases of other formulas, so it is taken as level with them, which narrows the chemical potentials' range or fixes them.", "At a charge of 0 the defect can capture a hole from the valence-band top, which frees 0.68 eV. The atoms then move, and give 0.18 eV to phonons, so the emission peaks at 0.51 eV. By the forces that set off that motion, the phonons' mean energy is 17 meV, and so the Huang–Rhys factor is 10. That makes the band 0.13 eV wide at half its height in the cold, and 0.23 eV at 300 K. The two states' parabolas cross 0.36 eV up, which is the classical barrier to capture without light. Any error in HSE06's gap passes into these energies. The atoms' path between the two charges isn't known, so the phonons' energy, the Huang–Rhys factor and the barrier can't be trusted. This isn't the light of a transition within Tm's own d or f shells, which wasn't calculated. In our tests in GaN, this method's emission peaks were 0.15 to 0.9 eV too low.", "At a charge of −3 at least one starting structure didn't settle, or rearranged the whole cell, and is left out. The 4f electrons of Tm are held in the core, so any band edge, level or trapping that they would bring is left out. That near the conduction-band bottom, and at so high a charge, (−1/−3) may not lie in the gap at all, given the error of the correction for the cell's size.", "Where this defect's charge is +1 or −3, an atom has left its site, or a carrier lies some way off, so the defect has no clear centre. The size correction's point charge is then put at whichever of several places, among the defect's parts, makes the correction largest. One point charge describes so extended a defect only roughly, so those energies and their levels are less sure.", "The level (−1/−3) lies inside r²SCAN's own conduction band, and would leave the gap if it moved with that edge to HSE06's. The charge 0 is stable by only 0.06 eV, which is within this method's error, so it may not be stable at all. At a charge of +1, 0 and −1 it has moved so far that it is really an interstitial beside a vacancy. Only the nearest neighbours are listed, so longer bonds may be left out.", "At one or more charges, the potentials at the distant atoms, on which the correction for the supercell's size is aligned, disagree among themselves. So that correction is unusually uncertain there, and the values that it's likeliest to spoil aren't given."]}, "run_times": {"this_property": ["Our DFT code, r²SCAN single point, 2 runs (8 atoms): 7 s (75 k-points) and 12 s (200 k-points) on 4 vCPUs (AMD EPYC).", "Our DFT code, r²SCAN single point with band energies, 2 runs (8 atoms, 5×5×5 k-mesh): 12 s (bands at 24 k-points) and 17 s (bands at 70 k-points) on 4 vCPUs (AMD EPYC).", "Our DFT code, HSE06 single point with band energies (8 atoms, 75 k-points, bands at 5 k-points): 73 s on 16 vCPUs (Intel Xeon).", "Our DFT code, r²SCAN single point with band energies (8 atoms, 5×5×5 k-mesh, bands at 4 k-points): 13 s on 4 vCPUs (Intel Xeon).", "Our DFT code, r²SCAN DFPT Γ-point phonons, permittivity and Born charges with their ground state (8 atoms, 5×5×5 k-mesh, 9×9×9 k-mesh for the density and further k-points of its own for the field's response): 2.8 min on 16 vCPUs (Intel Xeon).", "pydefect, finite-size charge corrections, 26 runs: 2 to 3 s each on 4 vCPUs, summing to 65 s.", "Its runs, timed or not, include those on the perfect crystal, and any on an element, but not those behind its hull of competing phases."]}}